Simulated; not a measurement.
{"material": "amorphous B₆₉Al₃₁ oxide", "family": "silicate glasses and oxynitrides", "design": {"base": "B", "second": "Al", "second_percent": 31, "third": null, "third_percent": 0, "fourth": null, "fourth_percent": 0, "nitrogen": 0}, "nominal_atomic_percent": {"Al": 12.4, "B": 27.6, "O": 60.0}, "method": "One cell of this glass, which learned potentials quenched from the melt and DFT then relaxed. One cell's values scatter about the glass's. Springs kept the hot anions from pairing. So fast a quench leaves more disorder than a real glass has, and the composition may really crystallise or unmix. VASP then calculated the cells in r²SCAN+rVV10 at one k-point, without spin. A cell counts as relaxed if no force is over 0.15 eV/Å. A learned potential proposes how the ions follow a strain or a field, and directions in which it slides are pinned. That can leave one cell's modulus a fifth too high. The moduli are Voigt's averages, an upper bound. Neighbours are counted within 1.32 times the cation's usual distance to its three nearest anions, and their means are over the cations. The mean bond length averages each kind of bond's median. The formation energy is from the elements' crystals and molecules, whose runs had their own cutoff and k-meshes, with no correction. The electrons' responses are plain r²SCAN's. The spectrum is of independent electrons on a finer mesh, with the empty bands raised by HSE06's shift. Tauc's line is fitted where α is 30,000 to 200,000 per cm, and no gap is given where it ends well below the cells' lowest transitions. The index is at 633 nm, from ε∞ in a finite field, with that spectrum's dispersion.", "check_against_measurements": {"summary": "Against measurements on dense films and bulk glasses of oxides and oxynitrides, this method's mean error, and its root-mean-square error in a change, were: density 1% low and 5% (45 cases); Young's modulus 18% low and 21% (29 cases); index 1% high and 3% (34 cases); dielectric constant κ 3% low and 37% (76 cases); Tauc gap 13% low and 23% (31 cases, and 1 with no value). Over amorphous materials of all sorts, they were 1% high and 2% for 50 bond lengths, and 1% high and 13% for 53 coordination numbers. No formation energy or thermal conductivity was compared.", "properties": {"density": {"bar": "met", "least_change_taken_as_resolved": "12%"}, "Young's modulus": {"bar": "missed, with an error in a change of 21% (23% among films), against a bar of 11% and 64% for predicting no change", "least_change_taken_as_resolved": "26%"}, "refractive index": {"bar": "missed, with an error in a change of 4.1% among films, against a bar of 3.5% and 19% for predicting no change", "least_change_taken_as_resolved": "7%"}, "dielectric constant κ": {"bar": "missed, with an error in a change of 37% (45% among films), against a bar of 15% and 90% for predicting no change", "least_change_taken_as_resolved": "57%"}, "Tauc gap": {"bar": "missed, with an error in a change of 23%, against a bar of 9% and 39% for predicting no change", "least_change_taken_as_resolved": "26%"}, "mean bond length": {"bar": "missed, with an error in a change of 2.7% among films, against a bar of 2% and 22% for predicting no change", "least_change_taken_as_resolved": "4%"}, "mean coordination number": {"bar": "missed, with an error in a change of 13% (15% among films), against a bar of 10% and 69% for predicting no change", "least_change_taken_as_resolved": "17%"}}}, "atoms_in_the_cell": {"Al": 13, "B": 27, "O": 60}, "density_g_per_cm3": 2.302, "youngs_modulus_gpa": 55.716, "mean_coordination": 3.45, "mean_bond_length_angstrom": 1.544, "formation_energy_ev_per_atom": -2.707, "static_dielectric_constant": 5.003, "refractive_index": 1.546, "tauc_gap_ev": 7.165, "bulk_modulus_gpa": 35.968, "shear_modulus_gpa": 22.433, "electronic_dielectric_constant": 2.362, "hse06_gap_between_levels_at_gamma_ev": 6.515, "failures": [], "structure_from_the_learned_potential": {"cubic_cell_side_angstrom": 10.498, "positions_angstrom": {"Al": [[3.463, 9.698, 8.409], [2.83, 6.748, 8.121], [6.611, 0.237, 4.304], [1.359, 8.345, 10.351], [8.816, 0.093, 7.462], [3.359, 1.515, 0.185], [7.51, 5.752, 3.148], [3.712, 6.078, 5.119], [6.271, 2.217, 0.916], [10.258, 5.609, 8.889], [6.29, 8.16, 3.41], [7.386, 8.206, 5.723], [1.323, 3.933, 7.56]], "B": [[1.715, 1.239, 8.453], [4.238, 1.885, 3.915], [1.386, 4.91, 5.109], [4.591, 4.899, 7.545], [4.658, 10.477, 2.211], [9.623, 5.351, 1.191], [7.636, 6.439, 7.797], [1.881, 3.825, 1.338], [8.547, 2.088, 5.53], [6.599, 7.335, 0.752], [5.802, 3.586, 3.548], [9.744, 4.254, 6.04], [5.192, 3.391, 9.374], [9.876, 9.512, 5.026], [3.088, 8.674, 5.869], [6.479, 9.972, 0.402], [1.434, 6.25, 1.436], [3.983, 8.396, 3.686], [10.422, 0.034, 1.035], [6.347, 10.23, 8.504], [8.133, 1.258, 9.812], [1.064, 0.309, 6.321], [8.842, 9.715, 2.733], [9.577, 7.937, 8.652], [6.678, 5.312, 9.584], [0.519, 2.142, 2.39], [1.734, 1.613, 4.383]], "O": [[3.603, 0.368, 1.46], [0.074, 7.447, 9.466], [4.773, 3.603, 8.121], [9.34, 1.272, 6.256], [2.591, 2.933, 0.643], [0.78, 9.906, 0.239], [6.432, 8.65, 0.442], [4.277, 5.887, 8.442], [5.016, 0.761, 3.497], [5.125, 9.804, 8.799], [4.596, 7.192, 3.978], [7.488, 9.671, 3.055], [2.21, 5.141, 1.234], [7.519, 1.598, 4.761], [6.565, 6.98, 2.057], [0.566, 1.664, 3.69], [6.39, 4.715, 3.924], [6.868, 6.487, 10.24], [1.518, 5.549, 8.364], [7.176, 5.251, 8.316], [8.765, 3.462, 5.536], [6.101, 9.184, 4.991], [7.546, 7.157, 4.285], [9.0, 6.723, 8.086], [3.03, 7.352, 6.353], [2.909, 1.831, 3.735], [1.744, 1.302, 5.707], [1.961, 4.025, 5.988], [6.016, 4.231, 10.109], [7.012, 10.42, 7.385], [5.943, 0.34, 1.315], [4.723, 9.055, 2.666], [7.081, 0.077, 9.763], [0.152, 1.339, 1.372], [9.231, 9.144, 8.4], [4.587, 5.086, 6.224], [4.974, 2.209, 10.112], [8.992, 1.216, 8.852], [9.825, 9.534, 3.662], [1.987, 7.455, 1.168], [6.924, 7.267, 7.075], [2.61, 8.274, 9.03], [2.207, 5.661, 4.342], [0.576, 9.714, 5.648], [8.544, 5.083, 1.968], [3.05, 8.932, 4.487], [10.486, 5.021, 5.154], [10.049, 4.314, 7.427], [8.792, 9.247, 5.819], [0.862, 3.44, 2.183], [1.57, 2.543, 8.498], [3.276, 9.691, 6.696], [5.931, 3.05, 2.309], [0.098, 6.17, 1.733], [1.027, 0.308, 7.702], [9.706, 4.949, 10.373], [7.861, 2.093, 0.302], [2.771, 0.661, 9.206], [9.204, 9.951, 1.445], [4.875, 2.963, 4.392]]}}, "structure_relaxed_by_dft": {"cubic_cell_side_angstrom": 10.495, "positions_angstrom": {"Al": [[3.474, 9.7, 8.403], [2.836, 6.752, 8.113], [6.599, 0.234, 4.31], [1.386, 8.355, 10.354], [8.823, 0.091, 7.467], [3.352, 1.5, 0.184], [7.514, 5.761, 3.159], [3.715, 6.069, 5.109], [6.263, 2.225, 0.915], [10.273, 5.605, 8.89], [6.278, 8.152, 3.425], [7.379, 8.209, 5.739], [1.338, 3.932, 7.547]], "B": [[1.696, 1.235, 8.451], [4.224, 1.886, 3.914], [1.386, 4.919, 5.077], [4.595, 4.9, 7.539], [4.661, 10.477, 2.21], [9.644, 5.36, 1.2], [7.634, 6.443, 7.815], [1.887, 3.83, 1.321], [8.542, 2.079, 5.524], [6.591, 7.327, 0.758], [5.789, 3.59, 3.545], [9.746, 4.257, 6.022], [5.178, 3.373, 9.369], [9.877, 9.489, 5.022], [3.069, 8.667, 5.858], [6.478, 9.966, 0.406], [1.47, 6.265, 1.437], [3.972, 8.388, 3.675], [10.404, 0.04, 1.037], [6.36, 10.227, 8.504], [8.143, 1.262, 9.816], [1.063, 0.299, 6.32], [8.823, 9.708, 2.732], [9.592, 7.94, 8.663], [6.666, 5.298, 9.585], [0.5, 2.163, 2.388], [1.719, 1.623, 4.386]], "O": [[3.597, 0.361, 1.46], [0.108, 7.447, 9.463], [4.741, 3.599, 8.122], [9.341, 1.26, 6.249], [2.584, 2.918, 0.635], [0.774, 9.902, 0.249], [6.422, 8.644, 0.449], [4.29, 5.896, 8.436], [5.01, 0.758, 3.501], [5.131, 9.805, 8.797], [4.598, 7.191, 3.981], [7.469, 9.665, 3.062], [2.237, 5.146, 1.214], [7.505, 1.592, 4.762], [6.581, 6.981, 2.069], [0.55, 1.699, 3.694], [6.395, 4.714, 3.922], [6.838, 6.474, 10.243], [1.535, 5.542, 8.357], [7.168, 5.245, 8.316], [8.778, 3.453, 5.519], [6.092, 9.18, 5.004], [7.542, 7.154, 4.307], [9.0, 6.715, 8.117], [3.015, 7.336, 6.342], [2.896, 1.821, 3.737], [1.727, 1.304, 5.709], [1.954, 4.03, 5.964], [6.009, 4.208, 10.103], [7.023, 10.425, 7.384], [5.937, 0.344, 1.313], [4.725, 9.049, 2.666], [7.097, 0.064, 9.766], [0.13, 1.347, 1.382], [9.238, 9.144, 8.405], [4.596, 5.088, 6.216], [4.968, 2.189, 10.106], [9.003, 1.22, 8.855], [9.814, 9.52, 3.655], [2.028, 7.476, 1.179], [6.928, 7.298, 7.114], [2.627, 8.273, 9.027], [2.215, 5.664, 4.308], [0.585, 9.698, 5.641], [8.57, 5.11, 1.991], [3.035, 8.922, 4.474], [10.482, 5.032, 5.13], [10.058, 4.329, 7.409], [8.8, 9.225, 5.827], [0.855, 3.462, 2.165], [1.55, 2.54, 8.487], [3.258, 9.682, 6.693], [5.895, 3.054, 2.301], [0.132, 6.186, 1.726], [1.008, 0.299, 7.702], [9.726, 4.948, 10.378], [7.855, 2.09, 0.311], [2.767, 0.66, 9.196], [9.181, 9.954, 1.442], [4.858, 2.969, 4.39]]}}, "run_times": ["melt and quench on the learned potential PET-MAD-S 1.6 (with VASP's single points, to correct its pressure), 6 runs (100 atoms): 6,078 to 7,622 s each on 4 vCPUs (AMD EPYC).", "r²SCAN+rVV10 relaxation in VASP, 6 runs (100 atoms): 202 to 413 s each on 16 vCPUs (AMD EPYC, Intel Xeon).", "r²SCAN response to a field in VASP, 4 runs (100 atoms): 561 to 1,023 s each on 16 vCPUs (AMD EPYC, Intel Xeon).", "r²SCAN response to a field in VASP (again, by damped steps, as the Born charges had missed their sum rule) (100 atoms): 1,677 s on 16 vCPUs (AMD EPYC).", "r²SCAN+rVV10 force constants in VASP, 4 runs (100 atoms): 340 to 597 s each on 16 vCPUs (AMD EPYC, Intel Xeon).", "r²SCAN+rVV10 elastic constants in VASP, 6 runs (100 atoms): 525 to 1,451 s each on 16 vCPUs (AMD EPYC, Intel Xeon).", "HSE06 levels in VASP, 4 runs (100 atoms): 97 to 158 s each on 16 vCPUs (AMD EPYC).", "r²SCAN optical spectrum in VASP, 4 runs (100 atoms): 298 to 844 s each on 16 vCPUs (AMD EPYC, Intel Xeon)."]}